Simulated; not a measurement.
{"formula": "FeBO3", "space_group": "R-3c", "property": "the electronic and static permittivities, Born charges and optical vibrations at Γ", "method": {"name": "the dielectric response, starting from the crystal as relaxed in r²SCAN0", "program": "our DFT code", "run_in": "r²SCAN, with HSE06's ε∞", "as_run": ["A magnet's response isn't set up here in r²SCAN0, so the crystal was relaxed again in r²SCAN. Its cell is then 1.5% larger, and its gap on the k-mesh is 1.80 eV."], "in_general": "Perturbation theory gives the electronic permittivity and, except in most magnets, the Born charges. Where it can't take the ground state's functional, another stands in. Harmonic vibrations give the ions' part. Against measurements, r²SCAN's electronic permittivity was typically 5% off (HSE06's 2%), at worst 31% high or 66% low, and the top frequency 3%. Across 120 crystals, r²SCAN's static permittivity was typically 4% off below 20, and 21% above. Our DFT code gives the electrons' response and force constants. A repeat uses VASP. Our own scripts take slopes where runs give only forces or Berry phases, impose symmetry and sum rules, find the modes, and apply Gonze and Lee's formulas.", "caveats": ["Our DFT code calculated the vibrations at Γ and the Born charges in r²SCAN, from the forces and the Berry phases with atoms moved, for the relaxed crystal, in its magnetic order. Perturbation theory here doesn't take that functional with spin, so the electronic permittivity is HSE06's, on the same structure. In our tests HSE06's electronic permittivity was 5% below the measured one in MnO, and 7 to 25% below PBEsol+U's in four oxides."]}, "notes": ["A magnet's response isn't set up here in r²SCAN0, so the crystal was relaxed again in r²SCAN. Its cell is then 1.5% larger, and its gap on the k-mesh is 1.80 eV.", "Our DFT code calculated the vibrations at Γ and the Born charges in r²SCAN, from the forces and the Berry phases with atoms moved, for the relaxed crystal, in its magnetic order. Perturbation theory here doesn't take that functional with spin, so the electronic permittivity is HSE06's, on the same structure. In our tests HSE06's electronic permittivity was 5% below the measured one in MnO, and 7 to 25% below PBEsol+U's in four oxides."], "values": {"electronic_permittivity": "4.42 (in HSE06, on the structure from r²SCAN)", "static_permittivity": 17.1, "refractive_index": "2.103 (in HSE06, on the structure from r²SCAN)", "birefringence": "0.068 (in HSE06, on the structure from r²SCAN)", "lowest_optical_vibration_at_Γ_in_cm⁻¹": "213 (in r²SCAN)", "highest_vibration_at_Γ_without_the_longitudinal_shift_in_cm⁻¹": "1216 (in r²SCAN)", "highest_vibration_at_Γ_with_the_longitudinal_shift_in_cm⁻¹": 1388}, "structure": {"cell": {"a": 4.599, "c": 14.431}, "sites": [["Fe", "6b", 0, 0, 0], ["B", "6a", 0, 0, 0.25], ["O", "18e", 0.2977, 0, 0.25]], "relaxed_in": "r²SCAN0", "starting_structure": "a measured one from the Crystallography Open Database"}, "notes_on_the_results": {"notes": ["Electronic permittivity ε∞, with the ions held: 4.52 in the plane of a and b and 4.23 along c, with a mean of 4.42. Well below the gap and above the vibrations, the mean gives a refractive index of 2.103, and the birefringence is 0.068, with the lower index for a field along c.", "Born charges in e, as means over directions: Fe +4.30, B +2.58 (principal values +0.95, +3.40 and +3.40), O −2.29 (principal values −2.94, −2.82 and −1.13).", "Static permittivity, with the ions free and the cell held: 16.4 in the plane of a and b and 18.6 along c, with a mean of 17.1. Of the 12.7 that the ions add to the mean, 3.90 comes from the vibration at 328 cm⁻¹ (kinetic energy 67% O and 28% Fe), 3.87 from that at 221 cm⁻¹ (47% Fe and 47% O) and 1.50 from that at 213 cm⁻¹ (75% Fe and 23% O). The polar vibrations' mean frequency, weighted by what each adds and taken over inverse squares, is 270 cm⁻¹.", "Optical vibrations at Γ, without the longitudinal shift, run from 213 to 1216 cm⁻¹, and number 27. The lowest one's kinetic energy is 75% Fe and 23% O, and the highest one's 75% B and 25% O. With the field that a long polar wave brings, the highest frequency in any direction is 1388 cm⁻¹, and that vibration's kinetic energy is 69% B and 31% O.", "For comparison, the crystal was relaxed again and calculated wholly in PBEsol, with a U of 3.5 eV on Fe. Its volume there is 0.4% larger. That gives a mean electronic permittivity of 5.85 and a static one of 16.6, with the lowest vibration at 211 cm⁻¹."]}, "run_times": {"this_calculation": ["Our DFT code, r²SCAN single point, 2 runs (10 atoms, spin-polarised): 6 s (100 k-points) and 31 s (448 k-points) on 4 vCPUs.", "Our DFT code, r²SCAN relaxation (10 atoms, 100 k-points, spin-polarised, 6 steps): 8 s on 4 vCPUs (AMD EPYC).", "Our DFT code, r²SCAN single point with band energies, 2 runs (10 atoms, 448 k-points, spin-polarised): 5 s (bands at 48 k-points) and 11 s (bands at 139 k-points) on 16 vCPUs.", "Our DFT code, r²SCAN finite-difference Γ-point phonons with their ground state (10 atoms, 196 k-points, spin-polarised): 82 s on 16 vCPUs (AMD EPYC).", "Our DFT code, r²SCAN single point with Berry-phase polarisation (10 atoms, 7×7×7 k-mesh, spin-polarised): 51 s on 4 vCPUs (Intel Xeon).", "Our DFT code, r²SCAN single point with Berry-phase polarisation, 5 runs (10 atoms, 7×7×7 k-mesh, spin-polarised): 22 to 41 s each on 16 vCPUs (AMD EPYC), summing to 2.5 min.", "Our DFT code, HSE06 single point (10 atoms, 4×4×4 k-mesh, spin-polarised): 8 s on 16 vCPUs (AMD EPYC).", "Our DFT code, HSE06 DFPT permittivity and Born charges with their ground state (10 atoms, 4×4×4 k-mesh, 4×4×4 k-mesh for the field's response in a reduced basis, 3×3×3 k-mesh for the exact exchange in that response, spin-polarised): 6.8 min on 16 vCPUs (AMD EPYC).", "Our DFT code, PBEsol+U single point, 2 runs (10 atoms, spin-polarised): 13 s (100 k-points) and 17 s (448 k-points) on 4 vCPUs (Intel Xeon).", "Our DFT code, PBEsol+U relaxation (10 atoms, 100 k-points, spin-polarised, 6 steps): 12 s on 4 vCPUs (Intel Xeon).", "Our DFT code, PBEsol+U single point with band energies (10 atoms, 448 k-points, bands at 139 k-points, spin-polarised): 5 s on 16 vCPUs (AMD EPYC).", "Our DFT code, PBEsol+U single point with band energies (10 atoms, 448 k-points, bands at 58 k-points, spin-polarised): 23 s on 4 vCPUs (Intel Xeon).", "Our DFT code, PBEsol+U DFPT Γ-point phonons, permittivity and Born charges with their ground state (10 atoms, 196 k-points, 256-point k-mesh for the field's response in a reduced basis, spin-polarised): 4.5 min on 16 vCPUs (AMD EPYC).", "Together these used 4.3 vCPU-hours."]}}